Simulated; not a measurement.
{"formula": "RbSn2Cl5", "space_group": "I4/mcm", "property": "refractive index and optical absorption", "method": {"name": "r²SCAN+rVV10 by independent particles, moved to HSE06's gap, without excitons, local fields, phonons or spin–orbit coupling", "program": "dft", "known_error": "In our tests on 54 crystals with direct gaps over 1.2 eV, it missed the refractive index measured below the gap by 3% on average, while Abbe numbers were about a quarter too high, and absorption near the edge was often only half the measured."}, "notes": ["The onsets share the error of HSE06's gap. In our tests on 31 oxides and halides of Zn, Cd, Ga, In, Ge, Sn or Sb, HSE06's gap was nearly always narrower than the measured one, by 0.55 eV on average.", "Coordinates of k are in the reciprocal axes of the conventional cell.", "The remaining notes are on the crystal's structure and ground state.", "The gap of a halide in r²SCAN+rVV10 is typically 25 to 35% too narrow, by our tests."], "caution": "Some of these results are doubtful; see the notes after them.", "structure": {"cell": {"a": 7.99, "c": 14.056}, "sites": [["Rb", "4a", 0, 0, 0.25], ["Sn", "8h", 0.1751, 0.6751, 0], ["Cl", "4c", 0, 0, 0], ["Cl", "16l", 0.1669, 0.6669, 0.3665]], "relaxed_in": "r²SCAN+rVV10", "starting_structure": "a calculated one from the Materials Cloud three-dimensional crystals database, as copied in the data set Massive Atomic Diversity"}, "values": {"refractive_index_at_long_wavelengths": 2.04, "electronic_permittivity": 4.18, "refractive_index_at_589_nm": 2.13, "refractive_index_at_589_nm_by_polarisation": {"across c": 2.16, "along c": 2.06}, "birefringence_at_long_wavelengths": 0.068, "birefringence_at_589_nm": 0.095, "abbe_number": 17, "onset_of_direct_absorption_at_1_per_μm_eV": 3.88, "onset_above_band_gap_eV": 0.1, "onset_of_direct_absorption_at_10_per_μm_eV": 3.97, "direct_absorption_at_589_nm_per_μm": 0, "efficiency_of_an_ideal_solar_cell_0.5_μm_thick_by_direct_absorption_percent": 0.1}, "ground_state": {"method": "r²SCAN+rVV10", "program": "dft", "energy_above_hull_meV_per_atom": 0, "magnetic_order": "none"}, "notes_on_the_results": {"notes": ["Every transition is moved up by 0.55 eV, which makes the least direct gap 3.88 eV, as in HSE06. The band gap in HSE06 is 3.78 eV, and without phonons nothing is absorbed between the two.", "The transition across r²SCAN+rVV10's least direct gap, at the zone-boundary point k = (0, 0, 1), is allowed: its Kane energy 2|p|²/m is 3.07 eV, as a mean over polarisations (4.6 across c and 0.00 along c). That is summed over the 2 transitions within about 0.03 eV of the lowest.", "Some polarisation reaches 1 per μm at 3.88 eV, and at 4.60 eV all of them do, a spread of 0.72 eV. By axis, it is first reached at 3.88 eV across c and 4.60 eV along c.", "Up to 11 eV, the mean ε₂, smoothed, has peaks of 3.1 at 4.2 eV and 7.1 at 6.5 eV.", "Spin–orbit coupling, which is left out, narrows the least direct gap by 0.06 eV, and may move the onsets by as much."]}, "run_times": {"this_property": ["HSE06 single point with band energies (16 atoms, 16 k-points, bands at 3 k-points): 25 s on 16 vCPUs (AMD EPYC).", "r²SCAN+rVV10 single point with independent-particle optics, 2 runs (16 atoms, 36 k-points): 26 s (1 k-point for the optics, 35 empty bands) and 5.4 min (80 empty bands) on 4 vCPUs (AMD EPYC).", "Together these used 30 vCPU-minutes."]}}